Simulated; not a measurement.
{"formula": "TiV2Se4S2", "space_group": "P3m1", "property": "magnetocrystalline anisotropy and orbital moments", "method": {"name": "r²SCAN with spin–orbit coupling, in the projected form, by second variation, summed by tetrahedra", "program": "dft", "known_error": "On 20 ferromagnetic metals in our tests, given their measured structures and orders, it had the measured easy direction for 16 and the anisotropy constant within a factor of two for 10, but another order can reverse its sign. r²SCAN has no unique form for spins that can tilt. On 60 random magnets with small cells, in the DFT code but with smearing, older PAW data and coarser k-meshes, the spin–orbit part in its multicollinear form, which we trust less, differed from the projected form's by a median of 21%, and had the other sign for 6. In the projected form, second variation came within 10% of self-consistent runs for 56 of the 58 of those that had both."}, "notes": ["These values belong to the calculated collinear order, which may well not be the real one, and another order would have others.", "The anisotropy is for 0 K, and includes the dipolar energy. We haven't tested the orbital moments against measurements.", "An element's sites are numbered as they come in the structure.", "The remaining notes are on the crystal's structure and ground state.", "r²SCAN+rVV10 can give a metal moments that are too large, or that the real one lacks, and can choose the wrong order."], "caution": "The crystal's structure or ground state is in some doubt; see the notes after the results.", "values": {"anisotropy_constant_MJ_per_m3": -0.65, "anisotropy_energy_meV_per_magnetic_atom": -0.38, "easy_plane_at_right_angles_to": "c", "direction_is_clear_of_the_k_point_error": true, "spin_magnetisation_T": 0.12, "orbital_moments_μB": {"spins along c": {"V1": -0.01, "V2": -0.01, "Se1": 0.003, "Se2": 0.003, "Se3": 0.003, "Se4": 0.003}, "spins along a": {"V1": 0.005, "V2": 0.004, "Se1": 0.005, "Se2": 0.005, "Se3": 0.005, "Se4": 0.005}}}, "structure": {"cell": {"a": 3.333, "c": 19.4}, "sites": [["Ti", "1a", 0, 0, 0], ["V", "1a", 0, 0, 0.3478], ["V", "1b", "1/3", "2/3", 0.6776], ["Se", "1a", 0, 0, 0.5962], ["Se", "1a", 0, 0, 0.7592], ["Se", "1b", "1/3", "2/3", 0.2663], ["Se", "1b", "1/3", "2/3", 0.4293], ["S", "1b", "1/3", "2/3", 0.077], ["S", "1b", "1/3", "2/3", 0.9226]], "relaxed_in": "r²SCAN+rVV10", "starting_structure": "a calculated one from the Alexandria database"}, "ground_state": {"method": "r²SCAN+rVV10", "program": "dft", "energy_above_hull_meV_per_atom": 84, "magnetic_order": "ferromagnetic", "kind_of_order_is_decided_in_this_method": false}, "notes_on_the_results": {"notes": ["Spin–orbit coupling is added to the collinear state by second variation. In r²SCAN the spin moments within atomic spheres are V1 1.03, V2 1.03, Se1 −0.10, Se2 −0.09, Se3 −0.09, Se4 −0.10 μB.", "The spins lie in the plane at right angles to c. Along c they cost 0.380 meV per magnetic atom more, so K = −0.65 MJ/m³, to within about 0.02 from the k-points and how they are summed.", "In meV per magnetic atom, the energy along a less that along c is made of −0.348 from spin–orbit coupling in second variation with smearing, −0.019 from removing the smearing and −0.013 from the dipolar fields between the atoms (without a sample's shape). Half the change in each element's spin–orbit energy is Ti +0.000, V −0.131, Se −0.202, S +0.000. That splits what two elements cause together equally between them, and would add up to the first part if second order were exact.", "Orbital moments are means over a site's atoms, projected on orthogonalised (Löwdin) atomic orbitals, in second variation, and positive where parallel to the atom's spin.", "The anisotropy field 2|K|/M would be 13.4 T, but no field, magnetic hardness or energy product is given as a value where μ₀M is under 0.2 T.", "The dipolar part is summed over the spin density of the run without spin–orbit coupling. It leaves out each atom's field on itself, taking an atom to be all the points that lie nearest to it. With touching spheres as the atoms, it would be −0.014 meV per magnetic atom, in place of −0.013.", "In its projected form, r²SCAN sees the spin density only along the direction that is being tested, so a tilt of the spins away from that direction has no exchange field.", "The finest k-mesh has 1,936 points. The directions' energies are summed on it by tetrahedra, which have no smearing but converge more slowly with the k-mesh. The density, the spin and orbital moments and the elements' shares have a Gaussian smearing of 0.1 eV. The PAW data and the cutoff, of 495 eV, are the defaults of the DFT code.", "The remaining notes are on the crystal's structure and ground state.", "The magnetic order is undecided, since the lowest states are too close to rank with confidence.", "The ground state's bands, in r²SCAN+rVV10, touch or overlap only slightly, and that functional can close a real gap."]}, "run_times": {"this_property": ["r²SCAN single point (9 atoms, 242 k-points, spin-polarised): 15 s on 4 vCPUs (Intel Xeon).", "NumPy and SciPy, dipolar sum over the spin density: 4 s on 4 vCPUs (Intel Xeon).", "r²SCAN single point with force-theorem magnetic anisotropy, continued from the converged state, 2 runs (9 atoms, 242 k-points, spin-polarised): 40 s and 1.9 min (1,936-point k-mesh for the non-self-consistent bands) on 4 vCPUs (Intel Xeon).", "Together these used 12 vCPU-minutes."]}}